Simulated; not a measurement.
{"formula": "Tb5Tl3", "space_group": "P6_3/mcm", "property": "magnetic ground state among collinear orders", "method": {"name": "r²SCAN", "program": "our DFT code", "known_error": "On metals with no moment on V to Ni or in an f shell in our tests, it told rightly whether a magnet has a net moment or is an antiferromagnet in 4 of 7, gave moments to 7 of 18 that have no magnetic order, and made weak magnets' moments several times too large. Its competing phases and elements may have used one too. Put on one zero, their energies agreed within 0.13 meV per atom in nine of ten, but about one magnetic run in fifty ended in another state."}, "notes": ["The values leave out spin–orbit coupling.", "A real form can lie above another if it is made at high pressure or temperature. DFT can also misrank two forms, as r²SCAN puts rutile above anatase, and hcp Co above bcc.", "Tb is calculated as trivalent, with its 4f electrons held in the core, so their moment and levels are left out. Its PAW file is pslibrary's, regenerated with an added f projector that was set by agreement with VASP.", "The ground state's values with spin–orbit coupling are our DFT code's without it, plus the changes that VASP finds in r²SCAN, since our DFT code can't add it with our PAW files that hold 4f electrons in the core."], "caution": "Some of these results are doubtful; see the notes after them.", "structure": {"cell": {"a": 8.998, "c": 6.693}, "sites": [["Tb", "4d", "1/3", "2/3", 0], ["Tb", "6g", 0.2367, 0, 0.25], ["Tl", "6g", 0.5972, 0, 0.25]], "relaxed_in": "r²SCAN", "starting_structure": "a measured one from the Crystallography Open Database"}, "values": {"magnetic_order_without_4f_moments": "none", "kind_of_order_is_decided_in_this_method": true, "net_moment_without_4f_moments_μB_per_formula_unit": 0.0}, "ground_state": {"method": "r²SCAN", "program": "our DFT code", "energy_above_hull_meV_per_atom": 19}, "notes_on_the_results": {"notes": ["Another structure of this formula, one from the Materials Project in space group I4/mcm, lies 14 meV per atom below the crystal.", "No lower state came from starting with parallel or opposed spins.", "Its lanthanide's own metal may have a lower magnetic order or stacking than we have counted, which could raise the energy above the hull slightly.", "In r²SCAN the crystal came out without moments, but a metal with much Tb can have a lower state with weak 5d moments, as the element has. Its formation energy, and any height above the hull, would then be slightly too high."]}}